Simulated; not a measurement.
{"formula": "Ti5Ga2C3", "space_group": "R-3m", "property": "relaxed structure and formation energy", "method": {"name": "r²SCAN", "program": "dft", "known_error": "On alloys and other crystals with few anions or none in our tests, it missed measured formation enthalpies by 0.05 eV per atom and volumes by 1.5% on average. Its competing phases and elements may have used any of our builds. Put on one zero, their energies agreed within 0.13 meV per atom in nine of ten, but about one magnetic run in fifty ended in another state."}, "notes": ["A learned potential took the relaxation's first steps, and DFT finished it. No distortion of lower symmetry was looked for, except any that an order of spins or orbitals brings, so the crystal may be unstable against one.", "The hull is built from a list of measured and predicted phases of these elements, in the same method. Most of those were relaxed by a learned potential and then loosely by DFT, which in a few left the potential's cell as it was.", "In our tests the cohesive energies of 22 transition metals missed by 0.4 eV per atom on average, and a compound carries its elements' errors in proportion.", "The states at the Fermi level are averaged over about 0.1 eV.", "A label such as Ti1 counts that element's sites, in the structure's order.", "The formation energy is relative to ω-Ti (lower in r²SCAN than its usual form), α-Ga and graphite.", "Our list of phases has no other structure of this formula, so none was compared."], "values": {"formation_energy_eV_per_atom": -0.896, "energy_above_hull_meV_per_atom": 0, "cohesive_energy_eV_per_atom": 6.09, "band_gap_eV": 0.0, "states_at_fermi_level_per_eV_per_atom": 0.29, "unenhanced_sommerfeld_coefficient_mJ_per_K2_per_mol_of_atoms": 0.69, "density_g_per_cm3": 5.32, "volume_Å3_per_atom": 12.94, "magnetic_order": "none", "dimensions_of_bonding": 3, "is_polar": false, "nearest_neighbours_Å": {"Ti–C": 2.07, "Ti–Ga": 2.82}, "neighbours": {"Ti1": "6 C at 2.20 Å and 12 Ti (6 at 2.95 and 6 at 3.07 Å) [TiC₆ octahedron]", "Ti2": "3 C at 2.11 Å, 3 Ga at 2.82 Å and 9 Ti (3 at 2.90 and 6 at 3.07 Å)", "Ti3": "3 C at 2.07 Å, 3 Ga at 2.83 Å and 9 Ti (3 at 2.95 and 6 at 3.07 Å)", "Ga": "6 Ti (3 at 2.82 and 3 at 2.83 Å) and 6 Ga at 3.07 Å [anticuboctahedron]", "C1": "6 Ti at 2.11 Å [CTi₆ octahedron, angles 87 to 93°]", "C2": "6 Ti (3 at 2.07 and 3 at 2.20 Å) [CTi₆ octahedron, angles 88 to 96°]"}, "lowest_mixture_of_other_formulas": [{"formula": "Ti3GaC2", "space_group": "P6_3/mmc", "share_of_atoms": 0.6, "formation_energy_eV_per_atom": -0.925, "structure_is_by_analogy": true}, {"formula": "Ti2GaC", "space_group": "P6_3/mmc", "share_of_atoms": 0.4, "formation_energy_eV_per_atom": -0.852, "structure_is_from": "the Materials Project"}], "energy_above_that_mixture_meV_per_atom": 0}, "structure": {"cell": {"a": 3.074, "c": 47.414}, "sites": [["Ti", "3a", 0, 0, 0], ["Ti", "6c", 0, 0, 0.1908], ["Ti", "6c", 0, 0, 0.2835], ["Ga", "6c", 0, 0, 0.0964], ["C", "3b", 0, 0, 0.5], ["C", "6c", 0, 0, 0.3606]], "relaxed_in": "r²SCAN", "before_relaxation": {"source": "a calculated one, made by putting other elements into a structure from the Materials Project or the Crystallography Open Database and relaxing it with the learned potential PET-OMat", "space_group": "R-3m", "cell": {"a": 3.086, "c": 47.712}, "sites": [["Ti", "3a", 0, 0, 0], ["Ti", "6c", 0, 0, 0.1906], ["Ti", "6c", 0, 0, 0.2838], ["Ga", "6c", 0, 0, 0.0961], ["C", "3b", 0, 0, 0.5], ["C", "6c", 0, 0, 0.3605]]}}, "notes_on_the_results": {"notes": ["Through its 6 C, Ti1 shares edges with 12 Ti, and corners with 6 Ti (Ti–C–Ti 175°). Through their 3 C, Ti2 and Ti3 each share edges with 3 Ti, and corners with 9 Ti (Ti–C–Ti 93 to 180°). That count leaves out Ga.", "The relaxed crystal is itself among the listed phases, one built by analogy with a form of Ti₅Al₂C₃.", "No lower state came from starting with parallel spins.", "Its electrons could fill whole bands, but these overlap the next by at least 1.81 eV."]}, "run_times": {"relaxation_and_ground_state": ["r²SCAN single point, 5 runs (10 atoms): from 7 s (289 k-points, light settings) to 12 s (289 k-points, spin-polarised, light settings) on 4 vCPUs (AMD EPYC), summing to 54 s.", "r²SCAN relaxation (10 atoms, 361 k-points, 6 steps): 7 s on 16 vCPUs (AMD EPYC).", "r²SCAN single point with band energies (10 atoms, 338 k-points, bands at 196 k-points): 7 s on 16 vCPUs (AMD EPYC).", "Together these used 7.3 vCPU-minutes."]}}